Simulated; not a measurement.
{"formula": "MnCr2S4", "space_group": "Fd-3m", "property": "lattice thermal conductivity", "of": {"temperature_K": 600}, "method": {"name": "the phonons' Boltzmann equation with three-phonon, four-phonon and isotope scattering but none by spins, and wave-like tunnelling between branches, on forces from r²SCAN", "program": "The DFT code, phono3py 4.13 and FourPhonon 1.3, with our own scripts for the force constants", "known_error": "In our test of r²SCAN near 300 K on 44 crystals that are bonded in three dimensions, it lay typically 13% above single crystals' measured values and 50% above polycrystals', and one in ten was off by a factor of 2. None of those was a metal or a magnet, or held hydrogen."}, "notes": ["The conductivity is a mean over directions, for the perfect lattice as it is at 0 K, whether or not that survives to this temperature.", "The force constants were fitted to the forces in 44 randomly displaced supercells, with Born charges found by perturbation theory with PBEsol+U, on the crystal as relaxed in that, with a U of 2.8 eV on Cr and 3.9 eV on Mn.", "The strongest bonds set the cubic forces' share, which says little of a loosely held atom.", "The carriers' medians are weighted by the heat that each mode carries, and that of the free path needn't be the product of the other two. These medians follow whichever modes still carry the heat, so more scattering can raise them.", "Branches are counted from the lowest at each wavevector.", "The phonons' mesh has 729 wavevectors, and a listed mode's share of the heat is that of all its equivalent wavevectors together. The modes nearest Γ also stand for the longer waves that the mesh misses, so their shares, and those of the lowest frequencies, depend on the mesh.", "Tunnelling between branches is in the conductivity, and is left out of the shares of the heat and of the medians.", "The grains' walls are taken to scatter every phonon.", "The heat capacity and the diffusivity too are the vibrations' alone.", "Wavevectors q are in the reciprocal axes of the conventional cell.", "The remaining notes are on the crystal's structure and ground state.", "r²SCAN can choose the wrong magnetic order, or give one to a crystal that really has none."], "caution": "The crystal's structure or ground state is in some doubt; see the notes after the results.", "values": {"conductivity_W_per_m_K": 8.4, "isotopically_pure_conductivity_W_per_m_K": 8.5, "conductivity_in_100_nm_grains_W_per_m_K": 4.9, "frequency_below_which_heat_is_carried_in_100_nm_grains_cm-1": {"50%": 79, "90%": 193}, "percent_of_heat_by_the_lowest_three_branches_in_100_nm_grains": 70, "lattice_thermal_diffusivity_mm2_per_s": 3.9, "isochoric_heat_capacity_MJ_per_m3_K": 2.18, "heat_carriers": {"median_free_path_nm": 57, "median_speed_km_per_s": 3.1, "median_lifetime_ps": 16, "percent_of_heat_capacity_that_carries_half_the_heat": 0.83}, "frequency_below_which_heat_is_carried_cm-1": {"50%": 63, "90%": 162}, "percent_of_heat_by_frequency_cm-1": {"0 to 20": 7, "20 to 40": 17, "40 to 60": 21, "60 to 80": 22, "80 to 100": 12, "100 to 120": 5, "120 to 140": 4, "140 to 160": 3, "160 to 180": 4, "180 to 200": 2, "over 200": 5}, "percent_of_heat_by_branch": {"1": 22, "2": 32, "3": 27, "4": 1, "5": 2, "6": 1, "7 to 42": 13}, "modes_that_carry_the_most_heat": [{"branch": 3, "at": "q = (1/9, 1/9, 1/9)", "equivalent_wavevectors": 8, "frequency_cm-1": 40, "speed_km_per_s": 6.2, "lifetime_ps": 57, "percent_of_heat": 8.8}, {"branch": 3, "at": "q = (1/3, 1/9, 1/9)", "equivalent_wavevectors": 24, "frequency_cm-1": 73, "speed_km_per_s": 5.7, "lifetime_ps": 16, "percent_of_heat": 4.4}, {"branch": 2, "at": "q = (1/3, 1/9, 1/9)", "equivalent_wavevectors": 24, "frequency_cm-1": 39, "speed_km_per_s": 3.1, "lifetime_ps": 43, "percent_of_heat": 3.5}, {"branch": 2, "at": "q = (1/9, 1/9, 1/9)", "equivalent_wavevectors": 8, "frequency_cm-1": 19, "speed_km_per_s": 3.0, "lifetime_ps": 100, "percent_of_heat": 3.5}, {"branch": 1, "at": "q = (1/9, 1/9, 1/9)", "equivalent_wavevectors": 8, "frequency_cm-1": 19, "speed_km_per_s": 3.0, "lifetime_ps": 100, "percent_of_heat": 3.5}, {"branch": 2, "at": "q = (2/9, 2/9, 0)", "equivalent_wavevectors": 12, "frequency_cm-1": 35, "speed_km_per_s": 3.4, "lifetime_ps": 58, "percent_of_heat": 3.1}, {"branch": 2, "at": "q = (2/9, 0, 0)", "equivalent_wavevectors": 6, "frequency_cm-1": 25, "speed_km_per_s": 3.4, "lifetime_ps": 97, "percent_of_heat": 3.0}, {"branch": 1, "at": "q = (2/9, 0, 0)", "equivalent_wavevectors": 6, "frequency_cm-1": 25, "speed_km_per_s": 3.4, "lifetime_ps": 97, "percent_of_heat": 3.0}], "heat_capacity_weighted_anharmonic_linewidth_percent_of_frequency": 1.3, "cubic_forces_at_classical_thermal_displacements_percent_of_harmonic": 23, "four_phonon_percent_of_heat_carrying_phonons_scattering": 9, "tunnelling_percent_of_conductivity": 4}, "structure": {"origin_choice": 2, "cell": {"a": 10.104}, "sites": [["Mn", "8a", 0.125, 0.125, 0.125], ["Cr", "16d", 0.5, 0.5, 0.5], ["S", "32e", 0.2612, 0.2612, 0.2612]], "relaxed_in": "r²SCAN", "starting_structure": "a measured one from the Crystallography Open Database"}, "ground_state": {"method": "r²SCAN", "program": "dft", "energy_above_hull_meV_per_atom": 0, "magnetic_order": "ferrimagnetic"}, "notes_on_the_results": {"notes": ["The forces are those of the ferrimagnetic state that was calculated, at 0 K. Its spins then have less symmetry than the crystal, so the fit averages the force constants over their domains, and misses the harmonic forces by 2.9%. Heat that the spins carry is left out, and so is their scattering of phonons. That scattering would lower the lattice's part, above all where the spins are disordered. In our test at 300 K, MnF₂, MnO and MnTe, and NiO and Fe₂O₃ with a U, came out at 0.7 to 1.4 times their measured conductivities, but Cr₂O₃ at 3.4 times.", "The conductivity would be 10% higher without four-phonon scattering, and 1% lower in the relaxation-time approximation.", "Our own correction for the longest sound waves, which phono3py's mesh samples poorly, gives 12% of the conductivity.", "Tunnelling isn't calculated again for the mean values without four-phonon scattering, with one isotope of each element and in grains, but is held at 0.34 W/(m K).", "By the fitted force constants, the lowest optical mode at Γ is 134 cm⁻¹, with 55% of its kinetic energy on Cr and 45% on S; and the lowest mode of the waves that double the cell, at L, is 69 cm⁻¹, moving the atoms mostly across the wavevector, with 45% of its kinetic energy on S, 39% on Cr and 16% on Mn.", "A separate calculation of its harmonic spectrum, by frozen waves, found no imaginary mode at its own wavevectors.", "The remaining notes are on the crystal's structure and ground state.", "Without a U, the gap in r²SCAN of a compound with moments on an open d shell can be several times too narrow."]}, "run_times": {"this_property": ["Drawing of randomly displaced supercells: 1 s on 4 vCPUs (AMD EPYC).", "r²SCAN single point, 48 runs (spin-polarised): from 19 s (42 atoms, 9 k-points) to 80 s (70 atoms, 16 k-points) on 16 vCPUs (AMD EPYC), summing to 31 min.", "PBEsol+U single point, 2 runs (14 atoms, spin-polarised): 11 s (4×4×4 k-mesh) and 21 s (6×6×6 k-mesh) on 4 vCPUs (AMD EPYC).", "PBEsol+U relaxation (14 atoms, 4×4×4 k-mesh, spin-polarised, 5 steps): 18 s on 4 vCPUs (AMD EPYC).", "PBEsol+U single point with band energies, 2 runs (14 atoms, 6×6×6 k-mesh, spin-polarised): 21 s (bands at 10 k-points) and 28 s (bands at 21 k-points) on 4 vCPUs (AMD EPYC).", "PBEsol+U DFPT permittivity and Born charges with their ground state (14 atoms, 5×5×5 k-mesh, 6×6×6 k-mesh for the field's response in a reduced basis, spin-polarised): 2.2 min on 16 vCPUs (AMD EPYC).", "phono3py and FourPhonon, phonon Boltzmann transport with three-phonon scattering and randomly sampled four-phonon processes, after a fit of force constants to given forces (14 atoms, 729 three-phonon q-points): 93 s on 16 vCPUs (AMD EPYC).", "Together these used 9.5 vCPU-hours."]}}